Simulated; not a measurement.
{"material": "Pnma Pd₃B(001) on Fm-3m TiN(100)", "family": "joints between two conductors", "design": {"substrate": "TiN", "film": "Pd3B", "fit": 1}, "method": "One abrupt interface between two stoichiometric slabs in vacuum, at 0 K, with the film strained to the substrate. Indices are on the axes of each space group's standard setting. Each crystal was relaxed beforehand in r²SCAN+rVV10 in VASP. The learned potential PET-MAD ranked its faces and endings, and with D3 chose the arrangement, and but for magnetic metals and some other magnets set the film's thinning and inner displacements and each slab's far face, which DFT holds as they are. r²SCAN+rVV10 in our DFT code (PAW, 480 eV, dipole correction) relaxed up to 6 Å on each side of the interface, and the same atoms of each slab alone, for up to three pairs of endings. The values are those of the pair with the highest work of separation less the cost of its two cuts, which is the potential's less what the bare slabs gain in DFT.", "check_against_measurements": {"summary": "The works were compared with published values for 30 pairs. The 6 pairs of solid elements, whose values rest on estimated surface energies, were 0.27 J/m² off (root mean square), but the 24 of a metal on a carbide, nitride or boride, mostly measured as liquid drops and then raised by 28% (the median by which the solid metals' calculated surface energies exceed their liquids' measured surface tensions), were 1.3 J/m² too high on average, and their differences hardly beat predicting none (1.15 against 1.26 J/m²). The work functions of 41 faces, nearly all of elements, were 0.31 eV off, and 0.11 eV too low on average. Works between other compounds, and the distance, are unchecked. About a fifth of the library was added after this comparison: most of its magnets, ordered alloys and semimetals, every crystal of over 24 atoms, and those with Pr, Nd or a noble gas.", "properties": {"work of separation": {"bar": "missed, with an error in a change of 1.18 J/m², against a bar of 0.45 and 1.44 for predicting no change", "least_change_taken_as_resolved": "1.45 J/m²"}, "contact potential": {"bar": "missed, with an error in a change of 0.41 eV, against a bar of 0.30 and 0.82 for predicting no change", "least_change_taken_as_resolved": "0.45 eV"}}}, "warnings": ["Nothing tests how far the two crystals would react in time, or whether this interface could be grown. Other faces, endings or oxygen contents can give very different values."], "substrate": {"formula": "TiN", "space_group": "Fm-3m", "lattice_lengths_A": [4.233, 4.233, 4.233], "face": "(100)", "cells_in_the_ending": 1, "outer_planes_before_relaxing": "TiN, TiN at 2.1 Å", "on_the_relaxed_bare_face": "each element's outermost atom lies at a depth of 0.0 Å for N and 0.2 Å for Ti", "bare_work_function_eV": 2.84}, "film": {"formula": "Pd3B", "space_group": "Pnma", "lattice_lengths_A": [5.474, 7.608, 4.852], "face": "(001)", "cells_in_the_ending": 1, "outer_planes_before_relaxing": "B, Pd₃ at 0.5 Å, Pd₃ at 1.3 Å, B at 1.8 Å", "on_the_relaxed_bare_face": "each element's outermost atom lies at a depth of 0.0 Å for Pd and 0.0 Å for B", "note": "The lattice lengths are the unstrained crystal's, and the bare levels the strained film's.", "bare_work_function_eV": 5.0}, "fit": "2 cells of Pd₃B(001) on 9 of TiN(100), with [1-10] along [011], in 80.6 Å² and 188 atoms; the film is strained by +1.1% and −4.3% in the plane and +2.3% along its normal", "values": {"work_of_separation_J_per_m2": 2.11, "shortest_distance_across_A": 1.45, "contact_potential_eV": 2.16}, "standard_errors": {}, "definitions": {"work_of_separation_J_per_m2": "The energy to part the interface into two relaxed slabs, with the film still strained.", "shortest_distance_across_A": "The shortest distance between an atom of the substrate and one of the film.", "contact_potential_eV": "The film's work function less the substrate's, on the bare faces that join."}, "search": ["the learned potential PET-MAD, with D3's dispersion, relaxed 32 placings, and has a work of separation of 2.12 J/m² for this one", "TiN ends, before relaxing and in one cell of its face, in TiN, TiN at 2.1 Å", "Pd₃B ends, before relaxing and in one cell of its face, in B, Pd₃ at 0.5 Å, Pd₃ at 1.3 Å, B at 1.8 Å"], "other_endings": [], "bonding": "shortest distance across 1.45 Å (B–N, the film's atom first); contacts within 1.17 times their covalent radii and 0.7 Å of both atoms' shortest: B–N 1.2 per nm² at 1.45 Å, Pd–N 6.2 per nm² at 2.21–2.34 Å, Pd–Ti 19.8 per nm² at 2.63–3.35 Å, B–Ti 1.2 per nm² at 2.74 Å", "structure": {"cell_A": [[-8.979, 0.0, 0.0], [-2.993, -8.979, 0.0], [0.0, 0.0, 38.4]], "symbols": "Ti N Ti N Ti N Ti N Ti N Ti N Ti N Ti N Ti N Ti N Ti N Ti N Ti N Ti N Ti N Ti N Ti N Ti N Ti N Ti N Ti N Ti N Ti N Ti N Ti N Ti N Ti N Ti N Ti N Ti N Ti N Ti N Ti N Ti N Ti N Ti N Ti N Ti N Ti N Ti N Ti N Ti N Ti N Ti N Ti N Ti N Ti N Ti N Ti N Ti N Ti N Ti N Ti N Ti N B Pd Pd Pd Pd Pd Pd B B Pd Pd Pd Pd Pd Pd B B Pd Pd Pd Pd Pd Pd B B Pd Pd Pd Pd Pd Pd B B Pd Pd Pd Pd Pd Pd B B Pd Pd Pd Pd Pd Pd B B Pd Pd Pd Pd Pd Pd B B Pd Pd Pd Pd Pd Pd B B Pd Pd Pd Pd Pd Pd B B Pd Pd Pd Pd Pd Pd B", "substrate_atoms": 108, "positions_from_the_learned_potential_A": [[-7.48, -4.49, 7.65], [-8.98, -5.99, 7.47], [-8.98, -5.99, 9.65], [-7.48, -4.49, 9.63], [-7.48, -4.49, 11.73], [-8.98, -5.99, 11.76], [-8.98, -5.98, 13.87], [-7.48, -4.49, 13.84], [-7.48, -4.48, 15.96], [-8.98, -5.98, 15.98], [-8.94, -6.02, 18.04], [-7.46, -4.49, 18.06], [-7.48, -1.5, 7.65], [-8.98, -2.99, 7.47], [-8.98, -3.0, 9.65], [-7.48, -1.5, 9.63], [-7.48, -1.5, 11.73], [-8.98, -2.99, 11.76], [-8.98, -2.99, 13.88], [-7.48, -1.5, 13.85], [-7.48, -1.49, 15.96], [-8.98, -2.99, 16.0], [-8.96, -3.05, 18.04], [-7.47, -1.48, 18.06], [-4.49, -4.49, 7.65], [-5.98, -5.99, 7.47], [-5.99, -5.99, 9.65], [-4.49, -4.49, 9.63], [-4.49, -4.49, 11.73], [-5.99, -5.99, 11.76], [-5.99, -5.98, 13.87], [-4.49, -4.49, 13.85], [-4.48, -4.49, 15.97], [-5.97, -5.98, 16.0], [-5.99, -5.97, 18.1], [-4.49, -4.49, 18.06], [-4.49, -1.5, 7.65], [-5.98, -2.99, 7.47], [-5.99, -3.0, 9.65], [-4.49, -1.5, 9.63], [-4.49, -1.5, 11.73], [-5.99, -2.99, 11.76], [-5.99, -2.99, 13.88], [-4.49, -1.5, 13.84], [-4.49, -1.51, 15.95], [-5.99, -2.99, 16.0], [-6.0, -2.97, 18.07], [-4.5, -1.51, 18.03], [-7.48, -7.48, 7.65], [-5.98, -0.0, 7.47], [-5.99, -0.0, 9.65], [-7.48, -7.48, 9.63], [-7.48, -7.48, 11.73], [-5.99, -0.0, 11.76], [-8.98, -8.98, 13.87], [-7.48, -7.48, 13.82], [-7.48, -7.47, 15.92], [-5.98, -0.0, 15.97], [-8.95, -8.92, 18.05], [-7.48, -7.45, 17.99], [-10.48, -4.49, 7.65], [-2.99, -5.99, 7.47], [-3.0, -5.99, 9.65], [-10.48, -4.49, 9.63], [-1.5, -4.49, 11.73], [-2.99, -5.99, 11.76], [-2.99, -5.99, 13.87], [-1.5, -4.49, 13.85], [-1.5, -4.48, 15.95], [-2.99, -5.99, 15.99], [-2.95, -6.06, 18.05], [-10.47, -4.49, 18.04], [-1.5, -1.5, 7.65], [-2.99, -2.99, 7.47], [-3.0, -3.0, 9.65], [-1.5, -1.5, 9.63], [-1.5, -1.5, 11.73], [-2.99, -2.99, 11.76], [-3.0, -2.99, 13.88], [-1.5, -1.5, 13.87], [-1.5, -1.5, 16.03], [-2.99, -3.0, 16.02], [-3.07, -3.05, 18.13], [-1.54, -1.48, 18.13], [-4.49, -7.48, 7.65], [-2.99, -0.0, 7.47], [-3.0, -0.0, 9.65], [-4.49, -7.48, 9.63], [-4.49, -7.48, 11.73], [-2.99, -0.0, 11.76], [-5.99, -8.98, 13.87], [-4.49, -7.48, 13.84], [-4.48, -7.49, 15.95], [-2.99, -0.0, 15.95], [-6.07, -8.9, 17.96], [-4.47, -7.49, 18.03], [-10.48, -7.48, 7.65], [-8.98, -0.0, 7.47], [-0.0, -0.0, 9.65], [-10.48, -7.48, 9.63], [-10.48, -7.48, 11.73], [-0.0, -0.0, 11.76], [-8.98, -0.0, 13.88], [-10.47, -7.48, 13.83], [-10.48, -7.49, 15.94], [-8.98, -0.01, 16.02], [-11.9, -8.94, 18.12], [-10.46, -7.48, 18.03], [-9.88, -3.13, 30.93], [-5.51, -2.96, 30.92], [-8.83, -7.24, 30.89], [-6.6, -5.59, 30.93], [-10.25, -5.01, 30.26], [-8.05, -3.36, 30.21], [-7.01, -0.71, 30.06], [-8.27, -5.44, 29.62], [-6.01, -2.25, 29.07], [-7.26, -7.07, 28.56], [-4.05, -2.74, 28.43], [-6.17, -4.39, 28.46], [-5.53, -0.5, 27.7], [-7.66, -2.15, 27.69], [-8.75, -4.83, 27.61], [-4.49, -4.54, 27.12], [-9.75, -3.23, 26.58], [-5.5, -2.94, 26.09], [-8.73, -7.26, 25.98], [-6.59, -5.61, 26.0], [-10.25, -5.02, 25.23], [-8.09, -3.39, 25.25], [-6.99, -0.68, 25.15], [-8.26, -5.54, 24.7], [-5.95, -2.27, 24.12], [-7.24, -7.08, 23.58], [-4.01, -2.74, 23.52], [-6.19, -4.38, 23.51], [-5.51, -0.49, 22.75], [-7.65, -2.1, 22.85], [-8.81, -4.81, 22.74], [-4.54, -4.53, 22.21], [-9.77, -3.1, 21.71], [-5.49, -2.92, 21.21], [-8.77, -7.41, 20.87], [-6.57, -5.76, 21.02], [-10.35, -4.92, 20.17], [-8.04, -3.43, 20.49], [-7.03, -0.82, 20.26], [-8.51, -5.43, 20.76], [-6.89, -7.62, 30.93], [-2.52, -7.45, 30.92], [-2.84, -2.75, 30.89], [-0.62, -1.1, 30.93], [-4.27, -0.52, 30.26], [-5.06, -7.85, 30.21], [-4.02, -5.2, 30.06], [-2.29, -0.95, 29.62], [-3.01, -6.74, 29.07], [-1.27, -2.58, 28.56], [-10.03, -7.23, 28.43], [-3.18, -8.88, 28.46], [-2.53, -4.99, 27.7], [-4.67, -6.64, 27.69], [-2.76, -0.34, 27.61], [-7.49, -0.05, 27.12], [-6.76, -7.72, 26.58], [-2.51, -7.43, 26.09], [-2.74, -2.77, 25.98], [-0.6, -1.12, 26.0], [-4.24, -0.52, 25.23], [-5.1, -7.85, 25.22], [-4.02, -5.18, 25.1], [-2.28, -0.97, 24.68], [-2.95, -6.73, 24.09], [-1.26, -2.57, 23.66], [-9.99, -7.22, 23.49], [-3.14, -8.83, 23.55], [-2.55, -4.98, 22.69], [-4.65, -6.65, 22.74], [-2.71, -0.35, 22.67], [-10.46, -8.91, 22.12], [-6.77, -7.86, 21.55], [-2.51, -7.38, 21.11], [-2.71, -2.69, 20.97], [-0.54, -1.06, 21.12], [-4.2, -0.59, 20.28], [-5.04, -7.9, 20.21], [-4.15, -5.0, 20.18], [-1.82, -1.28, 19.55]], "relaxed_positions_A": [[-7.48, -4.49, 7.65], [-8.98, -5.99, 7.47], [-8.98, -5.99, 9.65], [-7.48, -4.49, 9.63], [-7.48, -4.49, 11.73], [-8.98, -5.99, 11.76], [-8.99, -5.99, 13.87], [-7.48, -4.48, 13.83], [-7.47, -4.46, 15.95], [-8.98, -5.97, 15.98], [-8.96, -6.03, 18.03], [-7.47, -4.48, 18.04], [-7.48, -1.5, 7.65], [-8.98, -2.99, 7.47], [-8.98, -3.0, 9.65], [-7.48, -1.5, 9.63], [-7.48, -1.5, 11.73], [-8.98, -2.99, 11.76], [-8.98, -2.99, 13.89], [-7.48, -1.5, 13.85], [-7.5, -1.49, 15.97], [-8.98, -2.99, 16.02], [-8.94, -3.06, 18.05], [-7.48, -1.47, 18.09], [-4.49, -4.49, 7.65], [-5.98, -5.99, 7.47], [-5.99, -5.99, 9.65], [-4.49, -4.49, 9.63], [-4.49, -4.49, 11.73], [-5.99, -5.99, 11.76], [-5.98, -5.98, 13.87], [-4.49, -4.48, 13.85], [-4.5, -4.49, 15.96], [-5.98, -5.97, 16.01], [-6.0, -5.93, 18.09], [-4.5, -4.5, 18.11], [-4.49, -1.5, 7.65], [-5.98, -2.99, 7.47], [-5.99, -3.0, 9.65], [-4.49, -1.5, 9.63], [-4.49, -1.5, 11.73], [-5.99, -2.99, 11.76], [-5.98, -2.98, 13.88], [-4.49, -1.49, 13.84], [-4.49, -1.51, 15.95], [-5.99, -2.98, 16.03], [-6.0, -2.94, 18.13], [-4.5, -1.49, 18.06], [-7.48, -7.48, 7.65], [-5.98, -0.0, 7.47], [-5.99, -0.0, 9.65], [-7.48, -7.48, 9.63], [-7.48, -7.48, 11.73], [-5.99, -0.0, 11.76], [-8.98, -8.98, 13.87], [-7.49, -7.48, 13.81], [-7.47, -7.45, 15.9], [-5.99, 0.01, 15.99], [-8.97, -8.91, 18.04], [-7.49, -7.45, 17.98], [-10.48, -4.49, 7.65], [-2.99, -5.99, 7.47], [-3.0, -5.99, 9.65], [-10.48, -4.49, 9.63], [-1.5, -4.49, 11.73], [-2.99, -5.99, 11.76], [-3.0, -5.98, 13.87], [-1.5, -4.48, 13.84], [-1.51, -4.47, 15.95], [-2.99, -5.98, 16.0], [-2.95, -6.04, 18.04], [-10.48, -4.47, 18.05], [-1.5, -1.5, 7.65], [-2.99, -2.99, 7.47], [-3.0, -3.0, 9.65], [-1.5, -1.5, 9.63], [-1.5, -1.5, 11.73], [-2.99, -2.99, 11.76], [-3.0, -2.99, 13.88], [-1.5, -1.5, 13.86], [-1.51, -1.49, 16.02], [-3.0, -2.99, 16.02], [-3.09, -3.07, 18.11], [-1.55, -1.48, 18.17], [-4.49, -7.48, 7.65], [-2.99, -0.0, 7.47], [-3.0, -0.0, 9.65], [-4.49, -7.48, 9.63], [-4.49, -7.48, 11.73], [-2.99, -0.0, 11.76], [-5.99, -8.98, 13.88], [-4.49, -7.48, 13.84], [-4.48, -7.48, 15.94], [-3.01, 0.01, 15.96], [-6.09, -8.86, 17.96], [-4.48, -7.49, 18.06], [-10.48, -7.48, 7.65], [-8.98, -0.0, 7.47], [-0.0, -0.0, 9.65], [-10.48, -7.48, 9.63], [-10.48, -7.48, 11.73], [-0.0, -0.0, 11.76], [-8.97, 0.0, 13.88], [-10.48, -7.48, 13.82], [-10.49, -7.48, 15.92], [-8.98, 0.0, 16.03], [-11.89, -8.9, 18.1], [-10.46, -7.46, 18.02], [-9.87, -3.19, 30.96], [-5.5, -3.02, 30.95], [-8.81, -7.3, 30.92], [-6.59, -5.65, 30.96], [-10.24, -5.08, 30.29], [-8.04, -3.42, 30.24], [-7.0, -0.77, 30.09], [-8.26, -5.5, 29.65], [-6.0, -2.31, 29.1], [-7.25, -7.13, 28.59], [-4.03, -2.8, 28.46], [-6.16, -4.45, 28.49], [-5.51, -0.56, 27.73], [-7.65, -2.22, 27.72], [-8.74, -4.9, 27.64], [-4.48, -4.6, 27.15], [-9.74, -3.29, 26.6], [-5.49, -3.0, 26.12], [-8.71, -7.32, 26.01], [-6.58, -5.67, 26.03], [-10.22, -5.09, 25.25], [-8.08, -3.46, 25.28], [-6.98, -0.74, 25.17], [-8.23, -5.59, 24.7], [-5.94, -2.32, 24.14], [-7.22, -7.16, 23.61], [-3.99, -2.82, 23.54], [-6.17, -4.46, 23.55], [-5.49, -0.57, 22.74], [-7.64, -2.17, 22.86], [-8.77, -4.92, 22.71], [-4.52, -4.57, 22.24], [-9.79, -3.21, 21.73], [-5.51, -2.99, 21.22], [-8.75, -7.49, 20.9], [-6.56, -5.83, 21.08], [-10.35, -4.95, 20.2], [-8.05, -3.48, 20.5], [-7.06, -0.88, 20.24], [-8.48, -5.52, 20.68], [-6.88, -7.68, 30.96], [-2.5, -7.51, 30.95], [-2.83, -2.81, 30.92], [-0.6, -1.17, 30.96], [-4.25, -0.59, 30.29], [-5.05, -7.91, 30.24], [-4.0, -5.26, 30.09], [-2.27, -1.01, 29.65], [-3.0, -6.8, 29.1], [-1.26, -2.64, 28.59], [-10.02, -7.29, 28.46], [-3.16, -8.94, 28.49], [-2.52, -5.05, 27.73], [-4.66, -6.7, 27.72], [-2.75, -0.41, 27.64], [-7.48, -0.12, 27.15], [-6.75, -7.78, 26.6], [-2.5, -7.49, 26.12], [-2.73, -2.83, 26.01], [-0.59, -1.18, 26.03], [-4.23, -0.59, 25.25], [-5.09, -7.92, 25.25], [-4.0, -5.24, 25.14], [-2.26, -1.04, 24.69], [-2.94, -6.8, 24.13], [-1.24, -2.65, 23.69], [-9.98, -7.3, 23.51], [-3.13, -8.92, 23.57], [-2.52, -5.04, 22.72], [-4.61, -6.71, 22.77], [-2.71, -0.43, 22.68], [-10.47, -9.01, 22.14], [-6.76, -7.95, 21.58], [-2.49, -7.47, 21.11], [-2.72, -2.75, 20.97], [-0.56, -1.15, 21.12], [-4.2, -0.68, 20.24], [-5.04, -7.96, 20.24], [-4.14, -5.06, 20.22], [-1.87, -1.29, 19.56]], "largest_force_eV_per_A": 0.065}, "run_times": ["structure search with the learned potential PET-MAD and D3 (188 atoms): 200 s on 16 vCPUs (Intel Xeon).", "r²SCAN+rVV10 relaxation of a slab in our DFT code, 3 runs (80 to 188 atoms): 59 to 906 s each on 16 vCPUs (Intel Xeon).", "r²SCAN+rVV10 single point of a slab in our DFT code, 3 runs (80 to 188 atoms): 95 to 627 s each on 16 vCPUs (Intel Xeon)."]}